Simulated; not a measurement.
{"formula": "La2Pd3PtGa2", "space_group": "P3m1", "property": "Bader charges", "method": {"name": "r²SCAN, with Bader's analysis of the density", "program": "our DFT code", "known_error": "In our tests on over 100 crystals, our DFT code's and VASP's mean charges of an element differed by 0.01 e in the median, and by about 0.3 e at most, in perchlorates, where our DFT code's match a calculation with all the electrons."}, "notes": ["Sites are numbered by element in the order of the structure's list, and are given only where an element's atoms differ by 0.05 e or more.", "A Bader charge is not an oxidation state: in a salt it's usually smaller, and in an alloy it also counts how the atoms share the space.", "Our own script averages the atoms' charges, and gives any maximum of the density on a bond between two like atoms of a non-metal or metalloid to those atoms.", "Electrons between the atoms, as in an electride, count as an atom's unless the density has a maximum there.", "The values leave out spin–orbit coupling."], "structure": {"cell": {"a": 4.425, "c": 9.732}, "sites": [["La", "1a", 0, 0, 0], ["La", "1b", "1/3", "2/3", 0.494], ["Pd", "1a", 0, 0, 0.3202], ["Pd", "1a", 0, 0, 0.6784], ["Pd", "1b", "1/3", "2/3", 0.806], ["Pt", "1b", "1/3", "2/3", 0.1794], ["Ga", "1c", "2/3", "1/3", 0.2412], ["Ga", "1c", "2/3", "1/3", 0.745]], "relaxed_in": "r²SCAN", "starting_structure": "a calculated one from the Open Quantum Materials Database"}, "values": {"mean_charges_e": {"La": 1.58, "Pd": -0.81, "Pt": -1.28, "Ga": 0.27}, "charges_of_unlike_sites_e": {"Pd1": -0.77, "Pd2": -0.84, "Pd3": -0.82, "Ga1": 0.35, "Ga2": 0.19}, "mean_basin_volumes_Å3": {"La": 21.7, "Pd": 21.2, "Pt": 24.4, "Ga": 16.7}}, "ground_state": {"method": "r²SCAN", "program": "our DFT code", "energy_above_hull_meV_per_atom": 36, "magnetic_order": "none"}, "run_times": {"this_property": ["Our DFT code, r²SCAN single point with Bader charges (8 atoms, 605 k-points): 36 s on 4 vCPUs (AMD EPYC)."]}}